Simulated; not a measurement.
{"formula": "GaTaO4", "space_group": "Cmmm", "property": "lattice thermal conductivity", "of": {"temperature_K": 600}, "method": {"name": "the phonons' Boltzmann equation with three-phonon, four-phonon and isotope scattering, and wave-like tunnelling between branches, on forces from r²SCAN", "program": "The DFT code, phono3py 4.13 and FourPhonon 1.3, with our own scripts for the force constants", "known_error": "In our test of r²SCAN near 300 K on 7 crystals with such strongly damped phonons, it was typically a factor of 1.4 from the measured value, and mostly too low."}, "notes": ["The crystal is taken as perfectly ordered, and any mixing of its elements on one kind of site, as in a solid solution, would usually lower the conductivity, and greatly if their masses differ widely.", "The conductivity is a mean over directions, for the perfect lattice as it is at 0 K, whether or not that survives to this temperature.", "The force constants were fitted to the forces in 156 randomly displaced supercells, with Born charges found by perturbation theory with r²SCAN.", "The strongest bonds set the cubic forces' share, which says little of a loosely held atom.", "The carriers' medians are weighted by the heat that each mode carries, and that of the free path needn't be the product of the other two. These medians follow whichever modes still carry the heat, so more scattering can raise them.", "The carriers' speed along a direction is only its part that way, and the figures that name no direction are of the mean.", "Branches are counted from the lowest at each wavevector.", "The phonons' mesh has 2,142 wavevectors, and a listed mode's share of the heat is that of all its equivalent wavevectors together. The modes nearest Γ also stand for the longer waves that the mesh misses, so their shares, and those of the lowest frequencies, depend on the mesh.", "Tunnelling between branches is in the conductivity, and is left out of the shares of the heat and of the medians.", "The grains' walls are taken to scatter every phonon. The values by axis within one grain have the bulk crystal's tunnelling.", "An element's sites are numbered in the order in which the structure lists them.", "Wavevectors q are in the reciprocal axes of the conventional cell.", "The values leave out spin–orbit coupling.", "The remaining notes are on the crystal's structure and ground state.", "The gap in r²SCAN is typically 20 to 30% too narrow, by our tests."], "caution": "Some of these results are doubtful; see the notes after them.", "structure": {"cell": {"a": 6.472, "b": 6.667, "c": 3.025}, "sites": [["Ga", "2a", 0, 0, 0], ["Ta", "2c", 0.5, 0, 0.5], ["O", "4h", 0.1956, 0, 0.5], ["O", "4i", 0, 0.3061, 0]], "relaxed_in": "r²SCAN", "starting_structure": "a calculated one from the Alexandria database"}, "values": {"conductivity_W_per_m_K": 6.9, "conductivity_by_axis_W_per_m_K": {"a": 6.7, "b": 3.5, "c": 11}, "isotopically_pure_conductivity_W_per_m_K": 6.9, "conductivity_in_100_nm_grains_W_per_m_K": 5.4, "conductivity_by_axis_within_one_100_nm_grain_W_per_m_K": {"a": 5.0, "b": 2.7, "c": 8.5}, "frequency_below_which_heat_is_carried_in_100_nm_grains_cm-1": {"50%": 119, "90%": 338}, "percent_of_heat_by_the_lowest_three_branches_in_100_nm_grains": 62, "lattice_thermal_diffusivity_mm2_per_s": 2.0, "isochoric_heat_capacity_MJ_per_m3_K": 3.5, "heat_carriers": {"median_free_path_nm": 9.2, "median_speed_km_per_s": 3.7, "median_lifetime_ps": 2.3, "percent_of_heat_capacity_that_carries_half_the_heat": 1.7}, "heat_carriers_along_the_best_direction": {"median_speed_km_per_s": 3.4, "median_lifetime_ps": 1.8, "percent_of_heat_capacity_that_carries_half_the_heat": 1.7}, "heat_carriers_along_the_worst_direction": {"median_speed_km_per_s": 2.4, "median_lifetime_ps": 2.1, "percent_of_heat_capacity_that_carries_half_the_heat": 0.74}, "frequency_below_which_heat_is_carried_cm-1": {"50%": 93, "90%": 301}, "percent_of_heat_by_frequency_cm-1": {"0 to 50": 20, "50 to 100": 33, "100 to 150": 16, "150 to 200": 10, "200 to 250": 5, "250 to 300": 5, "300 to 350": 3, "350 to 400": 1, "400 to 450": 1, "over 450": 4}, "percent_of_heat_by_branch": {"1": 20, "2": 27, "3": 23, "4": 8, "5": 5, "6": 3, "7 to 18": 14}, "modes_that_carry_the_most_heat": [{"branch": 3, "at": "q = (0, 0, 1/17)", "equivalent_wavevectors": 2, "frequency_cm-1": 53, "speed_km_per_s": 8.1, "lifetime_ps": 23, "percent_of_heat": 2.6}, {"branch": 2, "at": "q = (0, 0, 1/17)", "equivalent_wavevectors": 2, "frequency_cm-1": 26, "speed_km_per_s": 3.7, "lifetime_ps": 94, "percent_of_heat": 2.3}, {"branch": 3, "at": "q = (1/9, 0, 0)", "equivalent_wavevectors": 2, "frequency_cm-1": 48, "speed_km_per_s": 8.2, "lifetime_ps": 22, "percent_of_heat": 2.2}, {"branch": 3, "at": "q = (1/9, 1/7, 0)", "equivalent_wavevectors": 4, "frequency_cm-1": 53, "speed_km_per_s": 6.8, "lifetime_ps": 15, "percent_of_heat": 2.2}, {"branch": 1, "at": "q = (1/9, 0, 0)", "equivalent_wavevectors": 2, "frequency_cm-1": 14, "speed_km_per_s": 2.4, "lifetime_ps": 240, "percent_of_heat": 2.0}, {"branch": 1, "at": "q = (1/9, 0, 1/17)", "equivalent_wavevectors": 4, "frequency_cm-1": 29, "speed_km_per_s": 3.5, "lifetime_ps": 57, "percent_of_heat": 2.0}, {"branch": 1, "at": "q = (0, 1/7, 0)", "equivalent_wavevectors": 2, "frequency_cm-1": 17, "speed_km_per_s": 2.4, "lifetime_ps": 160, "percent_of_heat": 1.8}, {"branch": 3, "at": "q = (1/9, 0, 1/17)", "equivalent_wavevectors": 4, "frequency_cm-1": 63, "speed_km_per_s": 7.1, "lifetime_ps": 12, "percent_of_heat": 1.7}], "heat_capacity_weighted_anharmonic_linewidth_percent_of_frequency": 6.1, "cubic_forces_at_classical_thermal_displacements_percent_of_harmonic": 19, "four_phonon_percent_of_heat_carrying_phonons_scattering": 15, "tunnelling_percent_of_conductivity": 9}, "ground_state": {"method": "r²SCAN", "program": "dft", "energy_above_hull_meV_per_atom": 30, "magnetic_order": "none"}, "notes_on_the_results": {"notes": ["The conductivity would be 17% higher without four-phonon scattering, and unchanged in the relaxation-time approximation.", "Our own correction for the longest sound waves, which phono3py's mesh samples poorly, gives 9% of the conductivity.", "Tunnelling isn't calculated again for the mean values without four-phonon scattering, with one isotope of each element and in grains, but is held at 0.65 W/(m K).", "By the fitted force constants, the lowest optical mode at Γ is 95 cm⁻¹, moving the atoms mostly along c, with 41% of its kinetic energy on Ta, 40% on Ga and 20% on O (16% on O1); and the lowest mode of the waves that double the cell, at q = (1, 0, 1/2), is 37 cm⁻¹, moving the atoms mostly along b, with 92% of its kinetic energy on Ta. Under 40 cm⁻¹ the fit can be off by tens of cm⁻¹, and can hide a weak instability.", "At 600 K its phonons are strongly damped. Heat then also shifts their frequencies, which is left out, and can change the value by a third or more.", "A separate calculation of its harmonic spectrum, by frozen waves, found no imaginary mode at its own wavevectors.", "The remaining notes are on the crystal's structure and ground state.", "The crystal lies 30 meV per atom above another structure of this formula, one built by analogy with a form of InTaO₄, in space group P2/c."]}, "run_times": {"this_property": ["Drawing of randomly displaced supercells: 1 s on 4 vCPUs (Intel Xeon).", "r²SCAN single point, 160 runs: from 6 s (18 atoms, 12 k-points) to 24 s (30 atoms, 3×3×3 k-mesh) on 4 vCPUs (AMD EPYC), summing to 31 min.", "r²SCAN DFPT permittivity and Born charges with their ground state (6 atoms, 216 k-points, further k-points of its own for the field's response): 18 s on 4 vCPUs (AMD EPYC).", "phono3py and FourPhonon, phonon Boltzmann transport with three-phonon scattering and randomly sampled four-phonon processes, after a fit of force constants to given forces (6 atoms, 2,142 three-phonon q-points): 4.5 min on 16 vCPUs (AMD EPYC).", "Together these used 3.3 vCPU-hours."]}}